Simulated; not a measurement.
{"formula": "Pb2(SeO4)F2", "space_group": "C2/c", "property": "band gap under pressure", "method": {"name": "r²SCAN, from cells of slightly less and more volume with the shape and atoms relaxed, at 0 K", "program": "dft", "known_error": "In our tests of r²SCAN on nine mostly stiff crystals without moments, the gap's dE/d ln V was on average 1.0 eV from the measured one and its dE/dP 7 meV per GPa, though a soft crystal's error per GPa can be many times that."}, "notes": ["The slopes leave out spin–orbit coupling, which can change them.", "The remaining notes are on the crystal's structure and ground state.", "The gap in r²SCAN is typically 20 to 30% too narrow, by our tests.", "With spin–orbit coupling a gap in r²SCAN is usually too narrow, so it needn't be nearer the real one than the gap without."], "structure": {"cell": {"a": 14.172, "b": 4.613, "c": 8.825, "beta": 108.74}, "sites": [["Pb", "8f", 0.1606, 0.0108, 0.0781], ["Se", "4e", 0, 0.4592, 0.25], ["O", "8f", 0.0072, 0.2448, 0.4043], ["O", "8f", 0.1016, 0.3431, 0.7922], ["F", "8f", 0.2472, 0.4508, 0.6198]], "relaxed_in": "r²SCAN", "starting_structure": "a calculated one from the Open Quantum Materials Database"}, "values": {"gap_slope_with_pressure_meV_per_GPa": -45.7, "gap_slope_with_log_volume_eV": 2.91, "least_direct_gap_slope_with_log_volume_eV": 1.46, "hydrostatic_bulk_modulus_GPa": 63.8}, "ground_state": {"method": "r²SCAN", "program": "dft", "energy_above_hull_meV_per_atom": 0, "band_gap_eV": 3.72, "band_gap_with_spin_orbit_eV": 3.5, "magnetic_order": "none"}, "notes_on_the_results": {"notes": ["With 2% less and more volume (steps of 0.02 in ln V), and the shape and atoms relaxed, the pressure changes by +1.39 and −1.16 GPa, which is a bulk modulus of 63.8 GPa. Each 1% of volume changes a by 0.35%, b by 0.34% and c by 0.26%, and the angles too.", "The r²SCAN gap changes by −58 meV when squeezed and by +58 meV when stretched, so dE/d ln V is 2.91 eV and dE/dP is −45.7 meV per GPa.", "The least direct gap changes by −31 meV when squeezed and by +27 meV when stretched, so its dE/d ln V is 1.46 eV and its dE/dP is −22.9 meV per GPa."]}, "run_times": {"this_property": ["r²SCAN relaxation in a fixed cell, 9 runs (18 atoms, 144 k-points): from 10 s (1 step) to 31 s (5 steps) on 16 vCPUs (AMD EPYC), summing to 3.4 min.", "r²SCAN single point with band energies, 3 runs (18 atoms, 36 k-points): from 9 s (bands at 43 k-points) to 11 s (bands at 45 k-points) on 16 vCPUs (AMD EPYC), summing to 30 s.", "Together these used 63 vCPU-minutes."]}}